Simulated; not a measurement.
{"defect": "a dangling bond on C, backed by three Si", "passivant": "H", "place": "1.0 Å into the 4H-SiC from interface 2, the C face, (000-1), of 4H-SiC under SiO₂", "stack": "SiO₂ on the polar faces of 4H-SiC", "series": ["one dangling bond's passivants (at H185, a dangling bond on C, backed by three Si) in a stack of SiO₂ on the polar faces of 4H-SiC, by the passivant", "H on the dangling bonds in a stack of SiO₂ on the polar faces of 4H-SiC"], "model": "The clean cell has 282 atoms and is 11.1 × 11.1 Å in the plane. It repeats 15 Å of 4H-SiC and 11 Å of amorphous SiO₂, with no vacuum. In the plane the 4H-SiC has r²SCAN's lattice constant (a = 3.078 Å). The film is one small, fully bonded network of about 2.2 g/cm³, which stands in for the glass. Interface 1 has 11 Si–O bonds to the film, with one C adatom on three Si. Interface 2 has eight C–Si and three C–O bonds to the film. The cell is one of 48 networks that were annealed by switching bonds under a model of springs, with eight H atoms on chosen sorts of site. The learned potential PET-MAD relaxed the lowest, and r²SCAN chose among eight for a low energy, a clean gap, a small field in the channel and a usual density. The cell was aged until 47 anneals and pushes with PET-MAD proposed nothing that r²SCAN put 0.01 eV lower. r²SCAN then relaxed its atoms and its period. A real interface has many local structures, and this is only one.", "method": "Plane-wave PAW DFT in our DFT code, with waves that fade out about a cutoff of 510 eV and end at 561, the one k-point (¼, ¼, ¼) and 0.01 eV of Gaussian smearing. The meta-GGA r²SCAN and the screened hybrid HSE06 each relaxed all the atoms, at a fixed lattice. The learned potential PET-MAD, which knows no charge, relaxed 12 starts of the bare defect and 13 with the passivant, and proposed their forms. Rough neutral single points, and then the relaxed states' orbitals, suggested which charges could be stable with the Fermi level between about -1.6 and 4.7 eV on HSE06's scale below. No charge past ±4 was tried, nor past ±2 in a cell that differs from the clean one only by an O atom or an added H. r²SCAN relaxed the likeliest forms, and any that were built by rule, with the charge +1, 0 or −1 when bare and +2 or 0 with the passivant. In each charge that the passivated one held, it also relaxed any new form among the lowest two that another learned potential found from those forms and 32 or more distortions. HSE06 relaxed the lowest of them, and further starts. Each charge's lowest state was then solved again with a free spin and a search for lower electronic states. A charge counts only if it stays at the defect, and its periodic images are removed by this study's own solution of Komsa and Pasquarello's model for layered dielectrics. The single points are only of the charges that HSE06 holds. So small a cell can't show a shallow level. A layer's band edges are calculated apart, in the same functional on a k-mesh, and lined up by the potential at its inner atoms. They are the bulk material's, and lack a thin layer's confinement, though a monolayer's are those of the lone sheet. A crystal's have r²SCAN's shift from spin–orbit coupling, which nothing else has, and a glass's lie in the tails of its bands. No energy has vibrations or temperature.", "known_errors": "Against 10 measured activation energies of H₂'s reaction with dangling bonds and of the H's loss, with zero-point terms, HSE06 was 0.35 eV off on average (16% of their size). That missed our marks, but beat predicting no change between like cases. The others' mean misses were: HISS 0.36 eV (17%), r²SCAN 0.39 eV (18%). At the Si and Ge of a channel, its barriers counted from H₂ in the gas were on average 0.33 eV too low (21%), and its energies to free an H atom 0.48 eV too high (18%). Some of the measured barriers count from H₂ dissolved in the oxide, which could move that first error by 0.1 eV (6%) either way. Those are all in Si, SiGe, SiC or SiO₂, and no other material's, passivant's or step's energy was checked. r²SCAN's anharmonic X–H stretches were on average 2.6% from 12 measured ones, some of them on free surfaces. That failed our check, as it did no better between like cases than predicting no change. Against 10 measured levels of dangling bonds at Si and SiC under SiO₂, HSE06 was 0.58 eV off on average (28% of the gap). That failed our check, as it did no better between like cases than predicting no change. On Si its +1/0 levels were on average 0.31 eV too low (28%), and its 0/−1 levels 0.13 eV too high (12%). On SiC those of a C adatom over a second-layer C, which may not be the measured centre, were 2.01 eV too high (62%). On the hollow site, which was tried afterwards, its +1/0 level was 0.43 eV too low (13%), and its 0/−1 level 0.92 eV too high (28%). Against 46 measured levels of main-group defects in bulk crystals, placed in the middle of such stacks' channels, HSE06 gave a value for 43, and was 0.13 eV off on average (7% of the gap). That missed our marks, but beat predicting no change between like cases. Against 24 measured levels of transition metals placed likewise, HSE06 was 0.18 eV off on average (13% of the gap). That passed our check. Against 9 measured levels in insulators, which are less surely assigned, HSE06 gave a value for 7, and was 0.54 eV off on average (8% of the insulator's calculated gap), mostly too low. That missed our marks, but beat predicting no change between like cases. Against 36 measured valence offsets at insulators, HSE06 was 0.73 eV off on average (36% of their size), mostly too low. That missed our marks, but beat predicting no change between like cases. HSE06's isotropic hyperfine couplings were a median of 22% from 9 measured ones. That missed our marks, but beat predicting no change between like cases. This stack's HSE06 barrier for holes from 4H-SiC into amorphous SiO₂, at its (0001) face, is 0.64 eV (23%) under the median of 4 laboratories' measurements, which span 1.1 eV. This stack's HSE06 barrier for electrons from the valence edge of 4H-SiC into amorphous SiO₂, at its (0001) face, is 0.72 eV (12%) under one laboratory's measurement. A 4×4 k-mesh moved r²SCAN's formation energies of seven defects by up to 0.03 eV (about 1%) in a stack on Si that is 12 Å wide, and a Si vacancy's by 0.18 eV (about 5%) in one of 11 Å. The search for forms had one round unless the method says two, and it can miss a lower one, above all in a glass. After one round, a harder search put some charge over 0.1 eV lower in r²SCAN in 18 of 70 random defects, by 0.55 eV on average (19% of those formation energies) and up to 1.3. After two, a third round did so in 8 of 50 others, by 0.47 eV on average (23% of those formation energies) and up to 1.0. A state with fewer than two unpaired electrons had our DFT code's light search for lower electronic states, and its standard one lowered none of 180 such states. In 139 defects, VASP's r²SCAN levels on the same structures differed by 0.02 eV on average (0.8% of the first layer's HSE06 gap). In 73 cases drawn at random, a wider search from another seed found a passivated form over 0.1 eV lower in r²SCAN for 21, by up to 3.44 eV (74% of its binding energy). In 69 cases, VASP's r²SCAN binding energy on the same structures differed by 0.03 eV on average (0.5%).", "notes": ["The passivated site is the clean stack's own, which was built round this H.", "In each charge the search preferred forms in which the passivant stays as a cap on that atom. One with other bonds can be lower.", "The lone interstitial: In HSE06's charge +1 it brings the new bonds Si87–H283 and C102–H283. In HSE06's charge −1 it brings the new bonds Si76–H283, Si81–H283, Si87–H283 and Si116–H283.", "Bare: At a level outside the gap of 4H-SiC, one of the two charges would in time give its carrier to those bands. It stays at the defect here, since this thin cell's gap is wider or its own atoms hold it.", "With the passivant: Other charges were tried only in r²SCAN, which gave none that HSE06 took up. This cell can't show a shallow level."], "conventions": "Edges, levels and orbitals count from each functional's own valence edge of 4H-SiC, where that layer comes nearest to the bare defect, though a lone interstitial inside that layer counts from the edge at its own place. A built-in field makes that edge vary with depth, which moves any energy that changes the charge. A binding energy is what it takes to remove the passivant, and a reaction energy is negative where passivation gives energy off. An energy at an edge or at mid-gap has the Fermi level there in 4H-SiC, and each defect in its lowest held charge. Atoms keep their numbers in the clean stack, added ones follow those, and z runs across the layers. Each near atom is at its periodic image nearest the defect, so a bond may cross the cell's edge. An IAO charge is an atom's charge in our DFT code's intrinsic atomic orbitals.", "band_edges_eV": {"HSE06": {"4H-SiC": {"valence": 0.0, "conduction": 3.13}, "amorphous SiO₂": {"valence": -2.36, "conduction": 5.11}}, "HISS": {"4H-SiC": {"valence": 0.0, "conduction": 3.67}, "amorphous SiO₂": {"valence": -2.67, "conduction": 5.87}}, "TASK": {"4H-SiC": {"valence": 0.0, "conduction": 2.96}, "amorphous SiO₂": {"valence": -2.12, "conduction": 6.38}}, "r²SCAN": {"4H-SiC": {"valence": 0.0, "conduction": 2.6}, "amorphous SiO₂": {"valence": -1.92, "conduction": 4.44}}, "G₀W₀ from HSE06, in the bulk crystal, on HSE06's scale, with no like correction to the defect's levels": {"known_error": "G₀W₀'s edges aren't shown to be better than the hybrids'. It has no vertex terms or vibrations, its gap of Si is 1.41 eV, or 26% over the 1.12 measured at room temperature, and a start from r²SCAN made seven crystals' gaps 6 to 15% narrower.", "4H-SiC": {"valence": -0.68, "conduction": 3.01}}}, "binding_energy_eV": {"against a free H atom": {"with both in charge 0": {"HSE06": 4.45, "HISS": 4.47, "r²SCAN": 4.41}, "at the valence edge": {"HSE06": 4.45, "HISS": 4.47, "r²SCAN": 4.41}, "at mid-gap": {"HSE06": 4.45, "HISS": 4.47, "r²SCAN": 4.41}, "at the conduction edge": {"HSE06": 3.08, "HISS": 2.99, "r²SCAN": 3.18}}, "against interstitial H, as found at one place 7.0 Å into the 4H-SiC": {"at the valence edge, where HSE06 gives that the charge +1": {"HSE06": 2.78, "r²SCAN": 3.07}, "at mid-gap, where HSE06 gives that the charge +1": {"HSE06": 4.34, "r²SCAN": 4.37}, "at the conduction edge, where HSE06 gives that the charge −1": {"HSE06": 1.86, "r²SCAN": 2.02}}}, "reaction_energy_at_mid-gap_eV": {"exchanging atoms with H₂ molecules": {"HSE06": -2.19, "HISS": -2.21, "r²SCAN": -2.08}}, "effect on the gap of 4H-SiC": {"bare, it has a deep level in the gap; with the passivant, it is neutral across the gap": ["HSE06", "HISS", "r²SCAN"]}, "lowest_held_charges_as_the_Fermi_level_rises_through_that_gap": {"bare": {"HSE06": ["0", "−1"], "HISS": ["0", "−1"], "TASK": ["0", "−1"], "r²SCAN": ["0", "−1"]}, "passivated": {"HSE06": ["0"], "HISS": ["0"], "r²SCAN": ["0"]}}, "charge_transition_levels_eV": {"bare": {"+1/0": {"HSE06": -0.19, "HISS": -0.16, "TASK": -0.34}, "0/−1": {"HSE06": 1.77, "HISS": 2.2, "TASK": 1.34, "r²SCAN": 1.37}}, "passivated": "No deep level was found."}, "agreement_of_the_functionals": {"spread_of_the_binding_energy_at_mid-gap": "0.06 eV, or 1% of HSE06's binding energy", "all_give_the_reaction_with_the_elements_one_sign": true, "all_give_one_effect_on_the_gap": true}, "bare_at_mid-gap_in_HSE06": [{"charge": "0", "net_spin_moment_mu_B": 1, "atoms": [{"atom": "C4", "bonds_angstrom": {"Si30": 1.839, "Si18": 1.84, "Si21": 1.845}, "bond_angles_degrees": [113.6, 115.2, 115.6], "iao_charge": -0.83, "iao_charge_in_the_clean_stack": -0.99}], "largest_move_of_a_host_atom_angstrom": {"within 5 Å": 0.15, "beyond": 0.01}, "hirshfeld_spins": {"C4": 0.6}, "hyperfine_couplings_MHz": [{"atom": "C4", "isotope": "C-13", "isotropic": 101.3, "principal_values": [36.4, 36.4, 231.0]}, {"atom": "Si21", "isotope": "Si-29", "isotropic": 32.5, "principal_values": [31.5, 31.8, 34.3]}, {"atom": "Si18", "isotope": "Si-29", "isotropic": 31.4, "principal_values": [30.0, 30.7, 33.3]}, {"atom": "Si30", "isotope": "Si-29", "isotropic": 31.4, "principal_values": [29.9, 30.9, 33.2]}], "localised_orbitals": [{"eV": 2.23, "spin": "down", "filling": 0.0, "share_on_the_near_atoms": 0.86, "largest_shares": {"C4": 0.56}}], "included_correction_for_periodic_images_eV": 0.0}], "passivated_in_HSE06": [{"charge": "0", "net_spin_moment_mu_B": 0, "atoms": [{"atom": "C4", "bonds_angstrom": {"H185": 1.095, "Si18": 1.864, "Si30": 1.865, "Si21": 1.871}, "bond_angles_degrees": [107.2, 108.4, 108.7, 109.7, 111.2, 111.5], "iao_charge": -0.99, "iao_charge_in_the_clean_stack": -0.99}, {"atom": "H185", "bonds_angstrom": {"C4": 1.095}, "iao_charge": 0.2, "iao_charge_in_the_clean_stack": 0.2}], "distances_across_the_defect_angstrom": {"C4–H185": 1.1}, "largest_move_of_a_host_atom_angstrom": {"within 5 Å": 0.0, "beyond": 0.0}, "included_correction_for_periodic_images_eV": 0.0, "near_atoms_angstrom": {"C4": [0.01, 0.02, 0.55], "H185": [-0.01, -0.02, -0.55], "Si18": [-0.4, -1.68, 1.18], "Si30": [-1.29, 1.23, 1.12], "Si21": [1.72, 0.55, 1.09], "O282": [-1.75, 1.49, -1.9], "O271": [-1.9, -2.13, -0.89], "O273": [1.79, -0.97, -2.21], "C14": [-2.09, -2.2, 0.55], "C8": [2.99, -0.64, 0.37], "C1": [-0.85, 2.93, 0.51], "O251": [0.64, 2.36, -1.91], "C3": [0.8, -2.97, 0.46], "C15": [-3.0, 0.76, 0.44], "Si198": [-0.83, 2.74, -1.35], "C11": [2.15, 2.29, 0.5], "C36": [1.73, 0.54, 2.97], "C45": [-1.27, 1.25, 3.0], "C33": [-0.39, -1.7, 3.03]}}], "hydrogen's_vibrations_in_r²SCAN": {"charge": "0", "stretches_with_only_that_bond's_atoms_moving_per_cm": [{"bond": "C4–H185", "length_angstrom": 1.097, "with_H": {"harmonic": 3039, "anharmonic_fundamental": 2923}, "with_D": {"harmonic": 2232, "anharmonic_fundamental": 2168}}], "harmonic_modes_of_its_H_with_all_other_atoms_held_per_cm": [921, 928, 2934], "their_zero_point_energy_eV": {"H": 0.296, "D": 0.21}}, "charges_tried_and_not_held_with_the_passivant": {"r²SCAN": {"+2": "a hole lay in the stack's own filled states, wholly or in part"}}, "run_times": ["r²SCAN relaxation in our DFT code, 25 runs (281 to 283 atoms): 48 to 201 s each on 16 vCPUs (AMD EPYC).", "search of the defect's forms with the learned potential PET-MAD, 4 runs (281 to 283 atoms): 245 to 900 s each on 16 vCPUs (AMD EPYC, Intel Xeon).", "r²SCAN single point with a search for lower states in our DFT code, 8 runs (281 to 283 atoms): 83 to 288 s each on 16 vCPUs (AMD EPYC).", "r²SCAN rough single points on the proposed forms in our DFT code, 10 runs (281 to 283 atoms): 38 to 120 s each on 16 vCPUs (AMD EPYC).", "HSE06 relaxation in our DFT code, 6 runs (282 to 283 atoms): 197 to 437 s each on 16 vCPUs (AMD EPYC).", "HSE06 single point with a search for lower states in our DFT code, 8 runs (281 to 283 atoms): 28 to 41 s each on one H200.", "HSE06 relaxation in our DFT code, 4 runs (281 to 282 atoms): 13 to 25 s each on one H200.", "HISS single point with a search for lower states in our DFT code, 5 runs (281 to 282 atoms): 48 to 66 s each on one H200.", "TASK single point with a search for lower states in our DFT code, 4 runs (281 to 282 atoms): 84 to 507 s each on 16 vCPUs (AMD EPYC).", "relaxations with a learned potential, and not DFT, 7 runs (282 to 283 atoms): 7 to 13 s each on one shared H100.", "r²SCAN displacements of hydrogen in our DFT code (282 atoms): 224 s on 16 vCPUs (AMD EPYC).", "HSE06 relaxation in our DFT code (283 atoms): 26 s on one H100."]}